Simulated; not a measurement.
{"series": "La in place of the oxide's cation, in a stack of monoclinic ZrO₂(010) between TiN(001) electrodes, by its depth", "what_changes": "its depth", "about": "These values are gathered from the members' own records, and the series may have further members that aren't given here. A pair of members is compared in the methods that have both. The methods disagree on it if two put it in opposite orders, each by more than any stated margin, and it's otherwise too close to tell if one is within that margin. Signs are counted likewise. A percentage is null where the mean size is within the margin. Agreement between methods doesn't show that they're right.", "quantities": [{"quantity": "the formation energy at the electrode's Fermi level, with atoms from their elements, in eV", "methods_and_checks": ["Plane-wave PAW DFT, with waves that fade out about a cutoff of 510 eV and end at 561, a shifted 2×2×1 k-mesh and 0.2 eV of Gaussian smearing, extrapolated to none. The meta-GGA r²SCAN relaxed all the atoms, and so did the screened hybrid HSE06 for a defect that was put over 3.5 Å into the oxide. The other values, with the meta-GGA LAK's and the GGA PBEsol's, are single points on r²SCAN's structures. Each functional's last run had a search for lower electronic states, and a free spin unless a note says otherwise. A hybrid gives the oxide the widest gap of these, and is the least suited to the metal. Against 10 measured barriers for electrons, in stacks with stoichiometric interfaces, HSE06 was 1.34 eV off on average (42% of their size), mostly too low. That failed our check, as it did no better between like cases than predicting no change. Against 8 measured barriers for electrons, in stacks with oxidised interfaces, HSE06 was 0.80 eV off on average (25% of their size), mostly too low. That failed our check, as it did no better between like cases than predicting no change. A defect's shift of the barrier had the measured sign in 9 of 9 cases in HSE06, as a median over sites, though 7 of those medians were under 0.1 eV. No formation energy or size of a shift was checked. The cell is neutral, so any charge on the defect comes from the electrodes, whose Fermi level sets it. Every value is for this cell's 9.2 × 10¹³ defects per cm², with no correction to a lone defect. Inside the oxide that density favours smaller charges, lowers a positive defect's levels and raises a negative one's. No value has vibrations or temperature. The electrode has drawn O outwards, so that the oxide's outer layers are rebuilt and have O vacancies of their own. This stack's scavenging energies on an inner site of N are for the electrode's middle plane. "], "members": [{"member": "2.7 Å from the electrode's outer plane at interface 1, where Zr132 had six O and one N", "note": "In PBEsol the oxide's inner atoms hold a little charge at the Fermi level, in the tails of the electrode's states or in states of their own.", "HSE06": -0.43, "LAK": 0.08, "r²SCAN": -0.19, "PBEsol": -0.36}, {"member": "10.7 Å from the electrode's outer plane at interface 2, in the monoclinic ZrO₂, where Zr207 had seven O", "note": "Its charge state is −1 in HSE06, LAK and r²SCAN. In r²SCAN the bonding also changed over 5 Å from the defect (O262–Zr278 and Zr250–O262), which is particular to this model, and the bands' shifts include that dipole.", "HSE06": 0.24, "LAK": 0.48, "r²SCAN": 0.33}], "agreement": {"margin": 0.05, "all methods": {"on_each_member's_sign": {"agree": 1, "disagree": 1}, "on_each_pair's_order": {"agree": 1, "disagree": 0}}, "LAK against HSE06": {"on_each_member's_sign": {"agree": 1, "disagree": 1}, "on_each_pair's_order": {"agree": 1, "disagree": 0}, "mean_difference": 0.375, "mean_absolute_difference_as_percent_of_the_mean_size": 111.9, "mean_absolute_difference_in_changes_between_members_as_percent_of_their_mean_size": 40.3}, "r²SCAN against HSE06": {"on_each_member's_sign": {"agree": 2, "disagree": 0}, "on_each_pair's_order": {"agree": 1, "disagree": 0}, "mean_difference": 0.165, "mean_absolute_difference_as_percent_of_the_mean_size": 49.3, "mean_absolute_difference_in_changes_between_members_as_percent_of_their_mean_size": 22.4}}}]}